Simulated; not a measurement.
{"material": "amorphous SiO₂/largely crystalline HfO₂ with an oxide layer of 50% Ac and 50% Ce, at 3.6×10¹⁴ cations/cm²", "family": "thinner and thicker dipole layers between amorphous silica and largely crystalline hafnia", "design": {"dopant": "Ce", "codopant": "Ac", "share": 50, "cations": 4}, "added_cations_1e14_per_cm2": {"Ac": 1.81, "Ce": 1.81}, "method": "Learned potentials made this structure. NEP89 quenched the two films, and PET-MAD relaxed them, and then, with every mass set to 25 u, melted the middle of the stack at 5000 K, held it at 3200 K for 4.5 ps, cooled it to 1400 K in 9 ps and then to 100 K, and relaxed it. r²SCAN at 500 eV (PAW, Γ point, dipole correction) then relaxed it for up to 12 steps, towards 0.12 eV/Å. Atoms tagged 0 stayed where the potentials put them, and those tagged 2 moved as one body. The undoped stacks' and crystalline oxides' values were calculated beforehand in the DFT code, with the same PAW files. A threshold shift is the vacuum step of a blank, which is the same stack with a layer of HfO₂, less this stack's. The blank's layer has as many cations as this one. What HSE06 adds to the blank is taken from a blank with eight. No cell was tested for whether bonds still join the silica to the hafnia.", "check_against_measurements": "At this dose the method failed its check. With La, Al and Y, mean shifts from the blank were 0.165 V off, where predicting no shift gives 0.166, though the three came out in the measured order. From the stack with no layer, which wasn't the check's zero, they were 0.05 V off. The measured values were interpolated or scaled from other doses, and the other elements and quantities are unchecked at this one. No measured shift was compared for Ac. No measured shift was compared for Ce.", "limits": "There is no silicon channel, gate metal or fixed charge, and the layer was put at the interface by hand. The potentials have no explicit long-range electrostatics. PET-MAD's energies favour large dipoles more than r²SCAN's do, so it probably exaggerates differences between layers. The slab's free faces can set its gap. The melt's height is fixed by an assumed volume for each oxide, which the added thickness mostly repeats.", "note": "This is one small glass. Its step scatters from glass to glass by 0.6 to 1.2 V, depending on the layer, so only the mean of many is a prediction. A state's shares are as the DFT code divides it among the atoms, and another division would give other shares.", "zero_of_the_shifts": "The blank only adds HfO₂ to HfO₂, which should shift nothing, yet its vacuum step lies 0.21 ± 0.05 V from that of the stack with no layer, for an unknown cause. So the zero of these shifts is unsure by about that much, and those from the blank were mostly more negative than the measured ones.", "threshold_shift_of_all_cells_V": {"mean": -0.385, "standard_error": 0.079, "cells": 124, "mean_from_the_stack_with_no_layer": -0.179}, "r2SCAN": {"vacuum_step_hafnia_less_silica_eV": -1.535, "slab_gap_eV": 1.953, "highest_filled_state_shares": {"O": 0.92, "Si": 0.01, "Hf": 0.01, "Ce": 0.04, "Ac": 0.01}, "lowest_empty_state_shares": {"O": 0.03, "Si": 0.0, "Hf": 0.0, "Ce": 0.96, "Ac": 0.0}, "threshold_shift_V": -0.171, "largest_force_left_eV_per_angstrom": 0.071, "dopants": {"Ac": {"effective_coordination_number": 5.51, "oxygen_bond_angstrom": 2.521, "share_of_its_oxygens_on_Si": 0.45, "share_of_its_oxygens_on_Hf": 0.64}, "Ce": {"effective_coordination_number": 5.27, "oxygen_bond_angstrom": 2.248, "share_of_its_oxygens_on_Si": 0.5, "share_of_its_oxygens_on_Hf": 0.4}}, "Si_O_Si_bridges": 43, "oxygens_on_one_Si": 10, "O_O_bonds": 0}, "structure_from_the_learned_potentials": {"cell_angstrom": [10.5, 10.5, 28.0], "elements": "O O O O O Si Si O Si Si Si Si O O O O O O Si O O O Si O Si Si O Si Si O O O O O O Si O O O O Si O O O O Si Si Si O O O Si Si Si O O O O O O O Si O O O Si O O Si Si O O Hf Hf O Hf Hf O Hf O O O O O Hf O O O O Hf O O Hf Hf Hf Hf Hf O Hf O O Hf Hf O O O O O O O O Hf O O Hf O Hf O O O O O Hf O O Hf O O O O O Hf O O O O Hf O Hf O O O Hf O O O Ce O Ac O Ce O O Ac O", "tags": "11100010101011010011110001001100010111001110101101010011110111000111000021212112221112111112212111112221211122222222222121111112212221112112122211111111111", "positions_angstrom": [[7.32, 0.683, 9.602], [1.036, 7.932, 9.366], [9.898, 9.144, 12.776], [3.056, 2.138, 5.147], [9.836, 2.84, 7.44], [6.588, 8.017, 8.397], [1.967, 6.549, 14.328], [6.633, 6.939, 7.192], [2.638, 8.223, 9.145], [5.746, 5.693, 6.705], [5.865, 3.615, 11.202], [9.728, 3.36, 5.886], [9.395, 9.7, 10.216], [3.525, 9.202, 13.008], [7.892, 8.933, 8.242], [9.542, 1.366, 15.571], [4.562, 0.267, 6.314], [6.863, 2.815, 7.38], [6.455, 6.766, 11.405], [0.294, 3.436, 11.522], [7.076, 2.585, 11.587], [6.53, 7.382, 9.884], [1.737, 2.535, 5.981], [1.404, 1.349, 7.057], [3.181, 6.99, 6.56], [0.498, 6.446, 9.73], [0.522, 5.616, 8.389], [4.098, 9.515, 7.181], [9.34, 10.194, 11.729], [3.024, 7.218, 15.385], [2.936, 9.624, 8.333], [5.341, 8.984, 8.07], [10.031, 4.957, 6.011], [2.488, 1.713, 11.359], [1.696, 6.51, 6.159], [0.888, 1.984, 11.097], [3.268, 8.207, 10.605], [2.655, 6.758, 12.869], [3.284, 7.019, 8.195], [5.412, 4.876, 8.066], [3.998, 1.615, 12.002], [0.575, 1.711, 9.541], [6.327, 5.125, 11.259], [1.871, 3.975, 6.749], [3.963, 1.165, 13.534], [6.883, 3.196, 5.785], [4.592, 7.063, 15.75], [0.003, 5.062, 11.561], [3.531, 8.483, 6.058], [1.266, 2.079, 14.243], [0.426, 2.668, 5.025], [3.609, 7.856, 12.151], [5.512, 3.273, 8.18], [0.095, 1.511, 8.012], [9.9, 5.351, 13.003], [7.642, 7.203, 12.392], [1.382, 5.707, 10.903], [9.592, 5.956, 10.457], [6.562, 4.777, 5.656], [5.2, 0.761, 11.26], [7.812, 0.172, 12.078], [8.479, 10.201, 8.984], [9.449, 0.382, 7.915], [4.343, 6.039, 5.98], [8.344, 2.953, 5.177], [6.815, 1.034, 11.117], [5.436, 3.021, 9.745], [5.089, 7.231, 12.109], [0.892, 5.282, 6.851], [4.426, 1.811, 5.938], [4.299, 2.592, 7.361], [5.72, 2.302, 5.09], [7.368, 1.79, 22.545], [0.412, 3.157, 18.664], [2.116, 0.646, 22.964], [0.416, 8.38, 18.86], [3.868, 1.796, 22.545], [5.597, 9.216, 19.284], [8.883, 0.119, 17.044], [2.113, 5.9, 22.972], [0.365, 3.05, 20.966], [9.116, 8.34, 22.914], [7.06, 6.42, 18.153], [9.092, 4.252, 19.301], [3.944, 2.946, 18.92], [5.62, 0.646, 22.968], [5.241, 5.612, 15.416], [1.954, 7.164, 18.603], [3.701, 1.065, 18.442], [7.612, 2.667, 18.786], [5.824, 1.79, 19.143], [0.363, 5.575, 21.158], [3.863, 7.05, 22.542], [2.188, 0.207, 17.454], [9.116, 9.707, 21.436], [5.694, 5.081, 17.384], [7.471, 8.241, 18.847], [5.485, 4.369, 19.302], [8.866, 5.489, 17.519], [0.603, 7.378, 14.533], [9.113, 5.898, 22.975], [0.365, 1.793, 22.545], [5.617, 9.711, 21.439], [4.879, 0.913, 15.903], [5.615, 5.902, 22.972], [2.148, 9.616, 19.306], [1.829, 4.95, 14.606], [4.23, 3.699, 17.091], [7.368, 0.325, 21.147], [5.615, 3.088, 22.919], [9.116, 3.084, 22.928], [2.115, 9.714, 21.436], [2.112, 8.341, 22.908], [0.365, 8.301, 20.955], [7.366, 7.047, 22.544], [0.365, 0.328, 21.15], [9.115, 4.457, 21.453], [7.375, 3.048, 20.966], [5.612, 8.342, 22.914], [4.608, 6.901, 17.438], [3.866, 8.302, 20.956], [8.737, 5.851, 15.566], [4.091, 9.917, 14.799], [2.175, 3.96, 19.343], [1.565, 2.095, 17.372], [5.573, 0.312, 17.706], [10.496, 4.349, 17.118], [7.37, 8.297, 20.958], [3.864, 5.574, 21.159], [3.849, 9.382, 17.222], [3.869, 0.328, 21.152], [5.616, 4.462, 21.45], [2.117, 3.087, 22.92], [7.193, 9.389, 17.28], [9.422, 1.72, 18.544], [7.401, 3.999, 17.236], [0.364, 7.049, 22.542], [5.34, 8.351, 15.149], [3.662, 8.136, 18.789], [9.114, 0.641, 22.966], [9.039, 9.523, 19.299], [7.367, 5.574, 21.158], [2.113, 4.46, 21.448], [3.867, 3.05, 20.963], [10.429, 0.938, 11.958], [4.558, 3.201, 12.122], [0.322, 0.092, 14.432], [7.293, 1.354, 17.232], [3.383, 3.109, 14.93], [2.24, 10.29, 15.455], [8.98, 7.438, 14.082], [9.406, 7.216, 18.331], [0.349, 9.818, 17.413], [10.11, 3.704, 14.787], [9.174, 9.336, 15.368]]}, "structure_after_r2SCAN": {"cell_angstrom": [10.5, 10.5, 28.0], "elements": "O O O O O Si Si O Si Si Si Si O O O O O O Si O O O Si O Si Si O Si Si O O O O O O Si O O O O Si O O O O Si Si Si O O O Si Si Si O O O O O O O Si O O O Si O O Si Si O O Hf Hf O Hf Hf O Hf O O O O O Hf O O O O Hf O O Hf Hf Hf Hf Hf O Hf O O Hf Hf O O O O O O O O Hf O O Hf O Hf O O O O O Hf O O Hf O O O O O Hf O O O O Hf O Hf O O O Hf O O O Ce O Ac O Ce O O Ac O", "tags": "11100010101011010011110001001100010111001110101101010011110111000111000021212112221112111112212111112221211122222222222121111112212221112112122211111111111", "positions_angstrom": [[7.363, 0.658, 9.632], [1.092, 7.908, 9.43], [9.989, 9.146, 12.819], [3.056, 2.138, 5.147], [9.836, 2.84, 7.44], [6.588, 8.017, 8.397], [2.156, 6.585, 14.388], [6.633, 6.939, 7.192], [2.682, 8.226, 9.176], [5.746, 5.693, 6.705], [5.899, 3.603, 11.19], [9.728, 3.36, 5.886], [9.441, 9.682, 10.233], [3.664, 9.199, 13.08], [7.892, 8.933, 8.242], [9.773, 1.405, 15.683], [4.562, 0.267, 6.314], [6.863, 2.815, 7.38], [6.551, 6.752, 11.413], [0.42, 3.412, 11.566], [7.124, 2.581, 11.563], [6.583, 7.375, 9.887], [1.737, 2.535, 5.981], [1.404, 1.349, 7.057], [3.181, 6.99, 6.56], [0.591, 6.399, 9.758], [0.522, 5.616, 8.389], [4.098, 9.515, 7.181], [9.43, 10.178, 11.752], [3.236, 7.289, 15.412], [2.936, 9.624, 8.333], [5.341, 8.984, 8.07], [10.031, 4.957, 6.011], [2.572, 1.646, 11.376], [1.696, 6.51, 6.159], [0.978, 1.959, 11.095], [3.344, 8.24, 10.628], [2.755, 6.784, 12.885], [3.284, 7.019, 8.195], [5.412, 4.876, 8.066], [4.074, 1.575, 12.058], [0.611, 1.721, 9.538], [6.368, 5.112, 11.261], [1.871, 3.975, 6.749], [4.091, 1.148, 13.601], [6.883, 3.196, 5.785], [4.782, 7.072, 15.852], [0.18, 5.042, 11.616], [3.531, 8.483, 6.058], [1.45, 2.077, 14.27], [0.426, 2.668, 5.025], [3.72, 7.88, 12.174], [5.512, 3.273, 8.18], [0.095, 1.511, 8.012], [10.158, 5.394, 13.079], [7.762, 7.136, 12.398], [1.539, 5.644, 10.872], [9.724, 5.916, 10.548], [6.562, 4.777, 5.656], [5.278, 0.729, 11.31], [7.911, 0.185, 12.117], [8.511, 10.175, 9.002], [9.449, 0.382, 7.915], [4.343, 6.039, 5.98], [8.344, 2.953, 5.177], [6.886, 1.014, 11.149], [5.438, 3.011, 9.744], [5.196, 7.251, 12.121], [0.892, 5.282, 6.851], [4.426, 1.811, 5.938], [4.299, 2.592, 7.361], [5.72, 2.302, 5.09], [7.58, 1.798, 22.7], [0.605, 3.187, 18.815], [2.327, 0.654, 23.12], [0.622, 8.395, 19.015], [4.08, 1.804, 22.7], [5.808, 9.241, 19.418], [9.106, 0.154, 17.137], [2.324, 5.908, 23.128], [0.577, 3.057, 21.121], [9.327, 8.347, 23.069], [7.242, 6.457, 18.298], [9.277, 4.282, 19.45], [4.144, 2.947, 19.064], [5.832, 0.654, 23.123], [5.409, 5.604, 15.538], [2.171, 7.193, 18.762], [3.918, 1.077, 18.531], [7.81, 2.691, 18.919], [6.027, 1.8, 19.274], [0.575, 5.583, 21.313], [4.075, 7.058, 22.697], [2.375, 0.214, 17.576], [9.328, 9.715, 21.591], [5.876, 5.105, 17.536], [7.692, 8.272, 18.997], [5.678, 4.39, 19.448], [9.05, 5.521, 17.657], [0.797, 7.428, 14.586], [9.325, 5.906, 23.13], [0.577, 1.8, 22.7], [5.829, 9.719, 21.594], [5.097, 0.882, 15.976], [5.827, 5.91, 23.127], [2.359, 9.642, 19.449], [2.07, 4.996, 14.723], [4.459, 3.679, 17.232], [7.58, 0.332, 21.302], [5.827, 3.096, 23.074], [9.328, 3.092, 23.083], [2.326, 9.721, 21.591], [2.324, 8.349, 23.063], [0.576, 8.309, 21.11], [7.578, 7.055, 22.7], [0.576, 0.336, 21.305], [9.327, 4.465, 21.608], [7.587, 3.055, 21.121], [5.824, 8.35, 23.069], [4.769, 6.915, 17.538], [4.078, 8.31, 21.111], [8.956, 5.914, 15.698], [4.255, 9.9, 14.889], [2.381, 3.965, 19.5], [1.719, 2.084, 17.556], [5.784, 0.33, 17.812], [10.685, 4.386, 17.276], [7.582, 8.304, 21.113], [4.076, 5.582, 21.314], [4.036, 9.388, 17.344], [4.081, 0.336, 21.307], [5.827, 4.47, 21.605], [2.329, 3.095, 23.075], [7.438, 9.408, 17.42], [9.612, 1.743, 18.69], [7.589, 4.033, 17.367], [0.576, 7.057, 22.697], [5.544, 8.36, 15.267], [3.874, 8.167, 18.925], [9.326, 0.649, 23.121], [9.26, 9.527, 19.479], [7.579, 5.582, 21.313], [2.324, 4.468, 21.604], [4.079, 3.058, 21.118], [10.532, 0.911, 11.957], [4.622, 3.171, 12.149], [0.521, 0.14, 14.471], [7.5, 1.38, 17.356], [3.689, 3.146, 15.007], [2.42, 10.327, 15.572], [9.17, 7.436, 14.122], [9.608, 7.227, 18.498], [0.537, 9.823, 17.566], [10.353, 3.762, 14.923], [9.408, 9.385, 15.439]]}, "run_times": ["melt and quench of 2 cells with the learned potential PET-MAD, 64 runs (155 atoms): 1,849 to 4,348 s each on 4 vCPUs (AMD EPYC, Intel Xeon).", "r²SCAN relaxation, 128 runs (155 atoms): 403 to 8,822 s each on 16 vCPUs (AMD EPYC, Intel Xeon).", "HSE06 single point, 4 runs (155 atoms): 722 to 1,228 s each on 16 vCPUs (AMD EPYC, Intel Xeon)."]}